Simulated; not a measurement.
{"material": "amorphous Al₀.₈Si₀.₂O₁.₆ on GaN", "family": "amorphous insulators on GaN and silicon carbide", "design": {"channel": "GaN", "host": "Al", "guest": "Si", "share": 0.2, "nitrogen": 0}, "what": "one periodic stack of amorphous Al₀.₈Si₀.₂O₁.₆ and GaN(0001), with two interfaces", "formula": "Al40Ga120H18N120O89Si10", "method": "Quenched from the melt with the learned potential PET-MAD, and partly relaxed in r²SCAN with the channel's inner planes held. The barriers use this stack's line-up, HSE06 edges for the channel, and dielectric-dependent PBE0 edges for the vibrating glass. The channel is two mirrored halves, whose backs are capped with hydrogen and face each other across a gap.", "check_against_measurements": {"summary": "Barriers for holes were compared with 18 photoemission values from three groups, mostly of simple oxides on GaN. A change of insulator within one group's values was 0.63 eV off, against 1.03 eV for predicting no change, but among the metal oxides alone it was hardly better than predicting no change. Barriers for electrons failed the same check (1.6 eV off, no better than no change), and oxynitrides, the interface's own dipole and the other properties are unchecked.", "properties": {"barrier for holes": {"bar": "missed, with an error in a change of 0.63 eV, where 0.5 was allowed and predicting no change gives 1.03", "least_change_taken_as_resolved": "0.65 eV"}}, "failed": {"barrier for electrons": "an error in a change of 1.63 eV, against a bar of 0.50 and 1.60 for predicting no change"}}, "caveats": ["The hybrid's gaps of these glasses can miss those of real films by about 2 eV either way. Silica's is 9.9 eV against a measured 8.9 (Afanas'ev and Stesmans, 2000), and MgO's barriers on GaN are 2.3 eV for holes and 0.1 for electrons, against a measured 1.2 and 2.8 (Supardan and colleagues, 2019)."], "caution": "Some of these results are doubtful; see the notes after them.", "against_photoemission": "This very pair wasn't compared. In the check's Al₂O₃ on GaN, the insulator's conduction edge over the channel's valence edge is 0.13 eV above the median of 3 series of measurements (whose values span 0.8 eV), and the barrier for holes is within 0.1 eV of the median of 2 series of measurements (whose values span 0.8 eV). This design may miss by another amount.", "quench_ps": 13.8, "barriers_ev": {"electrons": 2.771, "holes": 1.606}, "r2scan_gap_at_one_k_point_ev": 1.481, "largest_force_left_ev_angstrom": 0.07, "structure_from_learned_potential": {"lattice_angstrom": [[9.567, 5.524, 0.0], [-9.567, 5.524, 0.0], [0.0, 0.0, 47.483]], "sites_fractional": [["Ga", 0.9996, 0.4995, 0.5903], ["Ga", 0.1673, 0.8343, 0.5888], ["Ga", 0.9998, 0.0064, 0.5904], ["Ga", 0.1684, 0.3406, 0.5912], ["Ga", 0.3375, 0.6757, 0.5909], ["Ga", 0.3267, 0.1706, 0.591], ["Ga", 0.4993, 0.5032, 0.5905], ["Ga", 0.6681, 0.8404, 0.5894], ["Ga", 0.5011, 0.0087, 0.5906], ["Ga", 0.6628, 0.3392, 0.5913], ["Ga", 0.8329, 0.6685, 0.5894], ["Ga", 0.8327, 0.17, 0.5934], ["N", 0.168, 0.6674, 0.5766], ["N", 0.331, 0.0046, 0.5774], ["N", 0.1646, 0.1698, 0.5766], ["N", 0.3362, 0.5091, 0.5775], ["N", 0.5029, 0.8434, 0.5767], ["N", 0.494, 0.335, 0.577], ["N", 0.6685, 0.6715, 0.5769], ["N", 0.8343, 0.0046, 0.5768], ["N", 0.6674, 0.174, 0.5783], ["N", 0.8315, 0.5009, 0.577], ["N", 0.0001, 0.8373, 0.5779], ["N", 0.9982, 0.334, 0.5778], ["Ga", 0.1671, 0.666, 0.5359], ["Ga", 0.3335, 0.0011, 0.5361], ["Ga", 0.1668, 0.1671, 0.5361], ["Ga", 0.3336, 0.5011, 0.5365], ["Ga", 0.5002, 0.8347, 0.536], ["Ga", 0.4991, 0.3334, 0.5362], ["Ga", 0.6668, 0.6672, 0.536], ["Ga", 0.8336, 0.0011, 0.5362], ["Ga", 0.6675, 0.1678, 0.5369], ["Ga", 0.8328, 0.4993, 0.5361], ["Ga", 0.9999, 0.8342, 0.5361], ["Ga", 0.9994, 0.3326, 0.5367], ["N", 0.0, 0.5, 0.5227], ["N", 0.1667, 0.8333, 0.5227], ["N", 0.0, 0.0, 0.5227], ["N", 0.1667, 0.3333, 0.5227], ["N", 0.3333, 0.6667, 0.5227], ["N", 0.3333, 0.1667, 0.5227], ["N", 0.5, 0.5, 0.5227], ["N", 0.6667, 0.8333, 0.5227], ["N", 0.5, 0.0, 0.5227], ["N", 0.6667, 0.3333, 0.5227], ["N", 0.8333, 0.6667, 0.5227], ["N", 0.8333, 0.1667, 0.5227], ["Ga", 0.0, 0.5, 0.4815], ["Ga", 0.1667, 0.8333, 0.4815], ["Ga", 0.0, 0.0, 0.4815], ["Ga", 0.1667, 0.3333, 0.4815], ["Ga", 0.3333, 0.6667, 0.4815], ["Ga", 0.3333, 0.1667, 0.4815], ["Ga", 0.5, 0.5, 0.4815], ["Ga", 0.6667, 0.8333, 0.4815], ["Ga", 0.5, 0.0, 0.4815], ["Ga", 0.6667, 0.3333, 0.4815], ["Ga", 0.8333, 0.6667, 0.4815], ["Ga", 0.8333, 0.1667, 0.4815], ["N", 0.1667, 0.6667, 0.468], ["N", 0.3333, 1.0, 0.468], ["N", 0.1667, 0.1667, 0.468], ["N", 0.3333, 0.5, 0.468], ["N", 0.5, 0.8333, 0.468], ["N", 0.5, 0.3333, 0.468], ["N", 0.6667, 0.6667, 0.468], ["N", 0.8333, 1.0, 0.468], ["N", 0.6667, 0.1667, 0.468], ["N", 0.8333, 0.5, 0.468], ["N", 0.0, 0.8333, 0.468], ["N", 1.0, 0.3333, 0.468], ["Ga", 0.1667, 0.6667, 0.4268], ["Ga", 0.3333, 1.0, 0.4268], ["Ga", 0.1667, 0.1667, 0.4268], ["Ga", 0.3333, 0.5, 0.4268], ["Ga", 0.5, 0.8333, 0.4268], ["Ga", 0.5, 0.3333, 0.4268], ["Ga", 0.6667, 0.6667, 0.4268], ["Ga", 0.8333, 1.0, 0.4268], ["Ga", 0.6667, 0.1667, 0.4268], ["Ga", 0.8333, 0.5, 0.4268], ["Ga", 0.0, 0.8333, 0.4268], ["Ga", 1.0, 0.3333, 0.4268], ["N", 0.0, 0.5, 0.4133], ["N", 0.1667, 0.8333, 0.4133], ["N", 0.0, 0.0, 0.4133], ["N", 0.1667, 0.3333, 0.4133], ["N", 0.3333, 0.6667, 0.4133], ["N", 0.3333, 0.1667, 0.4133], ["N", 0.5, 0.5, 0.4133], ["N", 0.6667, 0.8333, 0.4133], ["N", 0.5, 0.0, 0.4133], ["N", 0.6667, 0.3333, 0.4133], ["N", 0.8333, 0.6667, 0.4133], ["N", 0.8333, 0.1667, 0.4133], ["Ga", 0.0, 0.5, 0.3721], ["Ga", 0.1667, 0.8333, 0.3721], ["Ga", 0.0, 0.0, 0.3721], ["Ga", 0.1667, 0.3333, 0.3721], ["Ga", 0.3333, 0.6667, 0.3721], ["Ga", 0.3333, 0.1667, 0.3721], ["Ga", 0.5, 0.5, 0.3721], ["Ga", 0.6667, 0.8333, 0.3721], ["Ga", 0.5, 0.0, 0.3721], ["Ga", 0.6667, 0.3333, 0.3721], ["Ga", 0.8333, 0.6667, 0.3721], ["Ga", 0.8333, 0.1667, 0.3721], ["N", 0.1667, 0.6667, 0.3586], ["N", 0.3333, 1.0, 0.3586], ["N", 0.1667, 0.1667, 0.3586], ["N", 0.3333, 0.5, 0.3586], ["N", 0.5, 0.8333, 0.3586], ["N", 0.5, 0.3333, 0.3586], ["N", 0.6667, 0.6667, 0.3586], ["N", 0.8333, 1.0, 0.3586], ["N", 0.6667, 0.1667, 0.3586], ["N", 0.8333, 0.5, 0.3586], ["N", 0.0, 0.8333, 0.3586], ["N", 1.0, 0.3333, 0.3586], ["H", 0.3333, 1.0, 0.3371], ["H", 0.1667, 0.1667, 0.3371], ["H", 0.3333, 0.5, 0.3371], ["H", 0.5, 0.8333, 0.3371], ["H", 0.6667, 0.6667, 0.3371], ["H", 0.6667, 0.1667, 0.3371], ["H", 0.8333, 0.5, 0.3371], ["H", 0.0, 0.8333, 0.3371], ["H", 1.0, 0.3333, 0.3371], ["Ga", 0.0057, 0.4969, 0.9987], ["Ga", 0.1714, 0.8282, 0.001], ["Ga", 0.0068, 0.9943, 0.998], ["Ga", 0.1745, 0.3335, 0.0024], ["Ga", 0.3385, 0.6669, 0.0022], ["Ga", 0.3392, 0.1651, 0.0018], ["Ga", 0.4992, 0.4984, 0.005], ["Ga", 0.671, 0.8315, 0.9976], ["Ga", 0.5086, 0.004, 0.9977], ["Ga", 0.6659, 0.3291, 0.001], ["Ga", 0.83, 0.6582, 0.0002], ["Ga", 0.8395, 0.1694, 0.9994], ["N", 0.1681, 0.6625, 0.0139], ["N", 0.3386, 0.9954, 0.0137], ["N", 0.1679, 0.1604, 0.0131], ["N", 0.3349, 0.5011, 0.0163], ["N", 0.5079, 0.8368, 0.0122], ["N", 0.5009, 0.3308, 0.0157], ["N", 0.6702, 0.6678, 0.0144], ["N", 0.8409, 0.0001, 0.0112], ["N", 0.673, 0.167, 0.0138], ["N", 0.8376, 0.4962, 0.0124], ["N", 0.0007, 0.8266, 0.0126], ["N", 0.0044, 0.3326, 0.0137], ["Ga", 0.1663, 0.6657, 0.0549], ["Ga", 0.3348, 0.9991, 0.0546], ["Ga", 0.1663, 0.1651, 0.0547], ["Ga", 0.3331, 0.5003, 0.0563], ["Ga", 0.5021, 0.835, 0.054], ["Ga", 0.5001, 0.3325, 0.0559], ["Ga", 0.6679, 0.6682, 0.0551], ["Ga", 0.8346, 0.0001, 0.0536], ["Ga", 0.6674, 0.1664, 0.0546], ["Ga", 0.8343, 0.4995, 0.0543], ["Ga", 1.0, 0.8327, 0.0543], ["Ga", 0.9999, 0.3333, 0.0546], ["N", 0.0, 0.5, 0.0682], ["N", 0.1667, 0.8333, 0.0682], ["N", 0.0, 0.0, 0.0682], ["N", 0.1667, 0.3333, 0.0682], ["N", 0.3333, 0.6667, 0.0682], ["N", 0.3333, 0.1667, 0.0682], ["N", 0.5, 0.5, 0.0682], ["N", 0.6667, 0.8333, 0.0682], ["N", 0.5, 0.0, 0.0682], ["N", 0.6667, 0.3333, 0.0682], ["N", 0.8333, 0.6667, 0.0682], ["N", 0.8333, 0.1667, 0.0682], ["Ga", 0.0, 0.5, 0.1094], ["Ga", 0.1667, 0.8333, 0.1094], ["Ga", 0.0, 0.0, 0.1094], ["Ga", 0.1667, 0.3333, 0.1094], ["Ga", 0.3333, 0.6667, 0.1094], ["Ga", 0.3333, 0.1667, 0.1094], ["Ga", 0.5, 0.5, 0.1094], ["Ga", 0.6667, 0.8333, 0.1094], ["Ga", 0.5, 0.0, 0.1094], ["Ga", 0.6667, 0.3333, 0.1094], ["Ga", 0.8333, 0.6667, 0.1094], ["Ga", 0.8333, 0.1667, 0.1094], ["N", 0.1667, 0.6667, 0.1229], ["N", 0.3333, 1.0, 0.1229], ["N", 0.1667, 0.1667, 0.1229], ["N", 0.3333, 0.5, 0.1229], ["N", 0.5, 0.8333, 0.1229], ["N", 0.5, 0.3333, 0.1229], ["N", 0.6667, 0.6667, 0.1229], ["N", 0.8333, 1.0, 0.1229], ["N", 0.6667, 0.1667, 0.1229], ["N", 0.8333, 0.5, 0.1229], ["N", 0.0, 0.8333, 0.1229], ["N", 1.0, 0.3333, 0.1229], ["Ga", 0.1667, 0.6667, 0.1641], ["Ga", 0.3333, 1.0, 0.1641], ["Ga", 0.1667, 0.1667, 0.1641], ["Ga", 0.3333, 0.5, 0.1641], ["Ga", 0.5, 0.8333, 0.1641], ["Ga", 0.5, 0.3333, 0.1641], ["Ga", 0.6667, 0.6667, 0.1641], ["Ga", 0.8333, 1.0, 0.1641], ["Ga", 0.6667, 0.1667, 0.1641], ["Ga", 0.8333, 0.5, 0.1641], ["Ga", 0.0, 0.8333, 0.1641], ["Ga", 1.0, 0.3333, 0.1641], ["N", 0.0, 0.5, 0.1776], ["N", 0.1667, 0.8333, 0.1776], ["N", 0.0, 0.0, 0.1776], ["N", 0.1667, 0.3333, 0.1776], ["N", 0.3333, 0.6667, 0.1776], ["N", 0.3333, 0.1667, 0.1776], ["N", 0.5, 0.5, 0.1776], ["N", 0.6667, 0.8333, 0.1776], ["N", 0.5, 0.0, 0.1776], ["N", 0.6667, 0.3333, 0.1776], ["N", 0.8333, 0.6667, 0.1776], ["N", 0.8333, 0.1667, 0.1776], ["Ga", 0.0, 0.5, 0.2188], ["Ga", 0.1667, 0.8333, 0.2188], ["Ga", 0.0, 0.0, 0.2188], ["Ga", 0.1667, 0.3333, 0.2188], ["Ga", 0.3333, 0.6667, 0.2188], ["Ga", 0.3333, 0.1667, 0.2188], ["Ga", 0.5, 0.5, 0.2188], ["Ga", 0.6667, 0.8333, 0.2188], ["Ga", 0.5, 0.0, 0.2188], ["Ga", 0.6667, 0.3333, 0.2188], ["Ga", 0.8333, 0.6667, 0.2188], ["Ga", 0.8333, 0.1667, 0.2188], ["N", 0.1667, 0.6667, 0.2323], ["N", 0.3333, 1.0, 0.2323], ["N", 0.1667, 0.1667, 0.2323], ["N", 0.3333, 0.5, 0.2323], ["N", 0.5, 0.8333, 0.2323], ["N", 0.5, 0.3333, 0.2323], ["N", 0.6667, 0.6667, 0.2323], ["N", 0.8333, 1.0, 0.2323], ["N", 0.6667, 0.1667, 0.2323], ["N", 0.8333, 0.5, 0.2323], ["N", 0.0, 0.8333, 0.2323], ["N", 1.0, 0.3333, 0.2323], ["H", 0.3333, 1.0, 0.2537], ["H", 0.1667, 0.1667, 0.2537], ["H", 0.3333, 0.5, 0.2537], ["H", 0.5, 0.8333, 0.2537], ["H", 0.6667, 0.6667, 0.2537], ["H", 0.6667, 0.1667, 0.2537], ["H", 0.8333, 0.5, 0.2537], ["H", 0.0, 0.8333, 0.2537], ["H", 1.0, 0.3333, 0.2537], ["O", 0.4786, 0.8444, 0.913], ["O", 0.6489, 0.0771, 0.8697], ["Al", 0.6106, 0.3335, 0.7031], ["Al", 0.5314, 0.6837, 0.6456], ["O", 0.1254, 0.8719, 0.823], ["Al", 0.0282, 0.9809, 0.8404], ["Al", 0.081, 0.7906, 0.7897], ["O", 0.4198, 0.6307, 0.6753], ["O", 0.4201, 0.3782, 0.837], ["Al", 0.9823, 0.4395, 0.7915], ["Al", 0.7304, 0.7881, 0.6964], ["Al", 0.6514, 0.3298, 0.7945], ["O", 0.3105, 0.8816, 0.87], ["Al", 0.3542, 0.8541, 0.6455], ["O", 0.2181, 0.0762, 0.8619], ["Al", 0.559, 0.723, 0.7538], ["Al", 0.4872, 0.4703, 0.8957], ["O", 0.5864, 0.7845, 0.7168], ["O", 0.8607, 0.2034, 0.96], ["O", 0.7233, 0.2861, 0.7206], ["O", 0.2052, 0.7102, 0.9102], ["O", 0.8538, 0.6495, 0.6295], ["O", 0.9176, 0.9579, 0.871], ["O", 0.1921, 0.3378, 0.6279], ["O", 0.3173, 0.709, 0.7191], ["O", 0.7879, 0.6403, 0.9606], ["Al", 0.4974, 0.1916, 0.9395], ["Si", 0.0035, 0.656, 0.6393], ["O", 0.1111, 0.1826, 0.8344], ["O", 0.9092, 0.9424, 0.8105], ["Al", 0.6214, 0.4845, 0.9494], ["Al", 0.3589, 0.5258, 0.9468], ["O", 0.0126, 0.2738, 0.7861], ["O", 0.6559, 0.8273, 0.8735], ["O", 0.4843, 0.3397, 0.7237], ["O", 0.537, 0.5414, 0.6284], ["O", 0.3775, 0.6935, 0.8672], ["Al", 0.0386, 0.3358, 0.9463], ["Al", 0.8882, 0.6077, 0.8307], ["O", 0.704, 0.8421, 0.9591], ["O", 0.2232, 0.4911, 0.9218], ["O", 0.9995, 0.5179, 0.6288], ["O", 0.2789, 0.9118, 0.6745], ["O", 0.4614, 0.0225, 0.6295], ["O", 0.9802, 0.0479, 0.7297], ["O", 0.6234, 0.5685, 0.8716], ["Al", 0.132, 0.3623, 0.7584], ["O", 0.7147, 0.4787, 0.8204], ["O", 0.505, 0.2004, 0.8742], ["O", 0.018, 0.6901, 0.6727], ["O", 0.0218, 0.9438, 0.9571], ["O", 0.105, 0.1865, 0.6791], ["Al", 0.5263, 0.7607, 0.8458], ["O", 0.4094, 0.9922, 0.729], ["O", 0.5526, 0.055, 0.9603], ["O", 0.2831, 0.7294, 0.8189], ["O", 0.486, 0.5003, 0.9666], ["Al", 0.9419, 0.71, 0.7335], ["Al", 0.7834, 0.7626, 0.8748], ["O", 0.1912, 0.3565, 0.9644], ["O", 0.9602, 0.379, 0.8262], ["O", 0.3131, 0.167, 0.6322], ["O", 0.2846, 0.3535, 0.7553], ["O", 0.5158, 0.3391, 0.7781], ["O", 0.9851, 0.8216, 0.7645], ["O", 0.3267, 0.0466, 0.9177], ["Al", 0.1898, 0.664, 0.9453], ["O", 0.8686, 0.7356, 0.8469], ["O", 0.7766, 0.7677, 0.9124], ["O", 0.5418, 0.5632, 0.7542], ["O", 0.1563, 0.7941, 0.628], ["Si", 0.1205, 0.841, 0.6863], ["Al", 0.8284, 0.9979, 0.6428], ["Al", 0.3403, 0.053, 0.8804], ["Si", 0.0031, 0.0486, 0.696], ["O", 0.4826, 0.8889, 0.6785], ["O", 0.9033, 0.5452, 0.7346], ["Al", 0.6738, 0.0858, 0.8317], ["Si", 0.2852, 0.6917, 0.7865], ["Si", 0.348, 0.7777, 0.8919], ["O", 0.6973, 0.4676, 0.68], ["O", 0.6196, 0.344, 0.629], ["O", 0.3375, 0.1352, 0.9637], ["O", 0.6273, 0.3378, 0.9637], ["Al", 0.9927, 0.2305, 0.8217], ["O", 0.845, 0.1206, 0.8421], ["O", 0.0291, 0.2519, 0.9138], ["O", 0.8303, 0.7732, 0.7233], ["O", 0.7501, 0.0041, 0.914], ["O", 0.1839, 0.8173, 0.9611], ["O", 0.644, 0.1958, 0.9177], ["O", 0.1061, 0.4164, 0.8704], ["Al", 0.2797, 0.8271, 0.7355], ["O", 0.5279, 0.3743, 0.9205], ["O", 0.2951, 0.3511, 0.8866], ["Al", 0.8902, 0.9051, 0.7528], ["Si", 0.4517, 0.3929, 0.7528], ["O", 0.1677, 0.5302, 0.779], ["Al", 0.5859, 0.516, 0.835], ["O", 0.0264, 0.6182, 0.8542], ["Al", 0.6189, 0.8051, 0.9143], ["O", 0.6759, 0.6871, 0.6672], ["O", 0.9998, 0.0308, 0.6298], ["Al", 0.9695, 0.439, 0.8605], ["O", 0.6283, 0.1861, 0.8133], ["Al", 0.7032, 0.0961, 0.938], ["Al", 0.7953, 0.0212, 0.8762], ["O", 0.6133, 0.9087, 0.8222], ["Al", 0.6774, 0.5364, 0.6497], ["O", 0.3858, 0.7276, 0.6287], ["Al", 0.1875, 0.7717, 0.8427], ["O", 0.0579, 0.9418, 0.6859], ["O", 0.3328, 0.6592, 0.9632], ["O", 0.8015, 0.3551, 0.8756], ["O", 0.4337, 0.7392, 0.7731], ["O", 0.4973, 0.6051, 0.9189], ["Al", 0.4808, 0.1879, 0.6431], ["O", 0.8397, 0.9666, 0.6813], ["O", 0.7247, 0.8487, 0.7692], ["Si", 0.8584, 0.3831, 0.7389], ["O", 0.1196, 0.8023, 0.7197], ["Si", 0.1623, 0.3739, 0.897], ["Si", 0.4418, 0.7448, 0.6976], ["Al", 0.447, 0.0173, 0.6945], ["Al", 0.2716, 0.2521, 0.8519], ["Al", 0.1604, 0.1876, 0.6442], ["O", 0.8133, 0.3651, 0.7739], ["O", 0.9828, 0.6122, 0.7994], ["O", 0.6755, 0.8454, 0.6289], ["Al", 0.7285, 0.85, 0.807], ["O", 0.9984, 0.3696, 0.7378], ["O", 0.0411, 0.5007, 0.9591], ["O", 0.5098, 0.1801, 0.6794], ["O", 0.5997, 0.6797, 0.8229], ["Si", 0.6538, 0.2177, 0.8829], ["Al", 0.2059, 0.9798, 0.9465], ["O", 0.8128, 0.1356, 0.6306], ["O", 0.2232, 0.7889, 0.7709], ["Al", 0.8405, 0.8137, 0.946]]}, "structure_after_r2scan": {"lattice_angstrom": [[9.567, 5.524, 0.0], [-9.567, 5.524, 0.0], [0.0, 0.0, 47.483]], "sites_fractional": [["Ga", 0.9983, 0.4979, 0.5901], ["Ga", 0.1655, 0.8325, 0.5888], ["Ga", 0.9982, 0.0048, 0.5905], ["Ga", 0.167, 0.3385, 0.5914], ["Ga", 0.3359, 0.6743, 0.591], ["Ga", 0.3256, 0.1689, 0.5911], ["Ga", 0.498, 0.5016, 0.5907], ["Ga", 0.6666, 0.8387, 0.5896], ["Ga", 0.4992, 0.0067, 0.5908], ["Ga", 0.6615, 0.3374, 0.5913], ["Ga", 0.8314, 0.6666, 0.5896], ["Ga", 0.8314, 0.1682, 0.5934], ["N", 0.1669, 0.6662, 0.5765], ["N", 0.3295, 0.0028, 0.5773], ["N", 0.1635, 0.1681, 0.5766], ["N", 0.3349, 0.5076, 0.5776], ["N", 0.5016, 0.842, 0.5768], ["N", 0.4928, 0.3337, 0.577], ["N", 0.6674, 0.6701, 0.577], ["N", 0.8329, 0.003, 0.5767], ["N", 0.6658, 0.1721, 0.5784], ["N", 0.8301, 0.4995, 0.5769], ["N", 0.9986, 0.8356, 0.578], ["N", 0.9971, 0.3325, 0.5778], ["Ga", 0.1671, 0.666, 0.5359], ["Ga", 0.3333, 0.001, 0.5362], ["Ga", 0.1667, 0.167, 0.5361], ["Ga", 0.3335, 0.501, 0.5366], ["Ga", 0.5002, 0.8346, 0.5361], ["Ga", 0.4989, 0.3333, 0.5363], ["Ga", 0.6668, 0.6671, 0.5361], ["Ga", 0.8335, 0.0009, 0.5363], ["Ga", 0.6673, 0.1676, 0.537], ["Ga", 0.8326, 0.4993, 0.5361], ["Ga", 0.9996, 0.8341, 0.5363], ["Ga", 0.9994, 0.3325, 0.5368], ["N", 0.0, 0.5, 0.5227], ["N", 0.1667, 0.8333, 0.5227], ["N", 0.0, 0.0, 0.5227], ["N", 0.1667, 0.3333, 0.5227], ["N", 0.3333, 0.6667, 0.5227], ["N", 0.3333, 0.1667, 0.5227], ["N", 0.5, 0.5, 0.5227], ["N", 0.6667, 0.8333, 0.5227], ["N", 0.5, 0.0, 0.5227], ["N", 0.6667, 0.3333, 0.5227], ["N", 0.8333, 0.6667, 0.5227], ["N", 0.8333, 0.1667, 0.5227], ["Ga", 0.0, 0.5, 0.4815], ["Ga", 0.1667, 0.8333, 0.4815], ["Ga", 0.0, 0.0, 0.4815], ["Ga", 0.1667, 0.3333, 0.4815], ["Ga", 0.3333, 0.6667, 0.4815], ["Ga", 0.3333, 0.1667, 0.4815], ["Ga", 0.5, 0.5, 0.4815], ["Ga", 0.6667, 0.8333, 0.4815], ["Ga", 0.5, 0.0, 0.4815], ["Ga", 0.6667, 0.3333, 0.4815], ["Ga", 0.8333, 0.6667, 0.4815], ["Ga", 0.8333, 0.1667, 0.4815], ["N", 0.1667, 0.6667, 0.468], ["N", 0.3333, 1.0, 0.468], ["N", 0.1667, 0.1667, 0.468], ["N", 0.3333, 0.5, 0.468], ["N", 0.5, 0.8333, 0.468], ["N", 0.5, 0.3333, 0.468], ["N", 0.6667, 0.6667, 0.468], ["N", 0.8333, 1.0, 0.468], ["N", 0.6667, 0.1667, 0.468], ["N", 0.8333, 0.5, 0.468], ["N", 0.0, 0.8333, 0.468], ["N", 1.0, 0.3333, 0.468], ["Ga", 0.1667, 0.6667, 0.4268], ["Ga", 0.3333, 1.0, 0.4268], ["Ga", 0.1667, 0.1667, 0.4268], ["Ga", 0.3333, 0.5, 0.4268], ["Ga", 0.5, 0.8333, 0.4268], ["Ga", 0.5, 0.3333, 0.4268], ["Ga", 0.6667, 0.6667, 0.4268], ["Ga", 0.8333, 1.0, 0.4268], ["Ga", 0.6667, 0.1667, 0.4268], ["Ga", 0.8333, 0.5, 0.4268], ["Ga", 0.0, 0.8333, 0.4268], ["Ga", 1.0, 0.3333, 0.4268], ["N", 0.0, 0.5, 0.4133], ["N", 0.1667, 0.8333, 0.4133], ["N", 0.0, 0.0, 0.4133], ["N", 0.1667, 0.3333, 0.4133], ["N", 0.3333, 0.6667, 0.4133], ["N", 0.3333, 0.1667, 0.4133], ["N", 0.5, 0.5, 0.4133], ["N", 0.6667, 0.8333, 0.4133], ["N", 0.5, 0.0, 0.4133], ["N", 0.6667, 0.3333, 0.4133], ["N", 0.8333, 0.6667, 0.4133], ["N", 0.8333, 0.1667, 0.4133], ["Ga", 0.0, 0.5, 0.3721], ["Ga", 0.1667, 0.8333, 0.3721], ["Ga", 0.0, 0.0, 0.3721], ["Ga", 0.1667, 0.3333, 0.3721], ["Ga", 0.3333, 0.6667, 0.3721], ["Ga", 0.3333, 0.1667, 0.3721], ["Ga", 0.5, 0.5, 0.3721], ["Ga", 0.6667, 0.8333, 0.3721], ["Ga", 0.5, 0.0, 0.3721], ["Ga", 0.6667, 0.3333, 0.3721], ["Ga", 0.8333, 0.6667, 0.3721], ["Ga", 0.8333, 0.1667, 0.3721], ["N", 0.1667, 0.6667, 0.3586], ["N", 0.3333, 1.0, 0.3586], ["N", 0.1667, 0.1667, 0.3586], ["N", 0.3333, 0.5, 0.3586], ["N", 0.5, 0.8333, 0.3586], ["N", 0.5, 0.3333, 0.3586], ["N", 0.6667, 0.6667, 0.3586], ["N", 0.8333, 1.0, 0.3586], ["N", 0.6667, 0.1667, 0.3586], ["N", 0.8333, 0.5, 0.3586], ["N", 0.0, 0.8333, 0.3586], ["N", 1.0, 0.3333, 0.3586], ["H", 0.3333, 1.0, 0.3371], ["H", 0.1667, 0.1667, 0.3371], ["H", 0.3333, 0.5, 0.3371], ["H", 0.5, 0.8333, 0.3371], ["H", 0.6667, 0.6667, 0.3371], ["H", 0.6667, 0.1667, 0.3371], ["H", 0.8333, 0.5, 0.3371], ["H", 0.0, 0.8333, 0.3371], ["H", 1.0, 0.3333, 0.3371], ["Ga", 0.0048, 0.4974, 0.9988], ["Ga", 0.1706, 0.8287, 0.0008], ["Ga", 0.0056, 0.9943, 0.9977], ["Ga", 0.1732, 0.3334, 0.0023], ["Ga", 0.3376, 0.6674, 0.002], ["Ga", 0.3385, 0.1656, 0.0016], ["Ga", 0.4983, 0.4987, 0.0048], ["Ga", 0.6707, 0.832, 0.9979], ["Ga", 0.5076, 0.0042, 0.9977], ["Ga", 0.6648, 0.3293, 0.0007], ["Ga", 0.829, 0.6584, 0.9999], ["Ga", 0.8382, 0.1696, 0.9993], ["N", 0.1676, 0.6632, 0.014], ["N", 0.3379, 0.9958, 0.0137], ["N", 0.1671, 0.1606, 0.013], ["N", 0.3341, 0.5015, 0.0162], ["N", 0.507, 0.8369, 0.0123], ["N", 0.5003, 0.3313, 0.0156], ["N", 0.6695, 0.6677, 0.0145], ["N", 0.8407, 0.0011, 0.0114], ["N", 0.6722, 0.1676, 0.0138], ["N", 0.8368, 0.4965, 0.0124], ["N", 0.9998, 0.8268, 0.0125], ["N", 0.0034, 0.3329, 0.0138], ["Ga", 0.1662, 0.6659, 0.0549], ["Ga", 0.3347, 0.9991, 0.0545], ["Ga", 0.1661, 0.1651, 0.0545], ["Ga", 0.333, 0.5004, 0.0562], ["Ga", 0.502, 0.835, 0.0539], ["Ga", 0.5, 0.3325, 0.0558], ["Ga", 0.6678, 0.6681, 0.0551], ["Ga", 0.8347, 0.0004, 0.0535], ["Ga", 0.6672, 0.1665, 0.0545], ["Ga", 0.8341, 0.4996, 0.0542], ["Ga", 0.9998, 0.8326, 0.0542], ["Ga", 0.9997, 0.3334, 0.0546], ["N", 0.0, 0.5, 0.0682], ["N", 0.1667, 0.8333, 0.0682], ["N", 0.0, 0.0, 0.0682], ["N", 0.1667, 0.3333, 0.0682], ["N", 0.3333, 0.6667, 0.0682], ["N", 0.3333, 0.1667, 0.0682], ["N", 0.5, 0.5, 0.0682], ["N", 0.6667, 0.8333, 0.0682], ["N", 0.5, 0.0, 0.0682], ["N", 0.6667, 0.3333, 0.0682], ["N", 0.8333, 0.6667, 0.0682], ["N", 0.8333, 0.1667, 0.0682], ["Ga", 0.0, 0.5, 0.1094], ["Ga", 0.1667, 0.8333, 0.1094], ["Ga", 0.0, 0.0, 0.1094], ["Ga", 0.1667, 0.3333, 0.1094], ["Ga", 0.3333, 0.6667, 0.1094], ["Ga", 0.3333, 0.1667, 0.1094], ["Ga", 0.5, 0.5, 0.1094], ["Ga", 0.6667, 0.8333, 0.1094], ["Ga", 0.5, 0.0, 0.1094], ["Ga", 0.6667, 0.3333, 0.1094], ["Ga", 0.8333, 0.6667, 0.1094], ["Ga", 0.8333, 0.1667, 0.1094], ["N", 0.1667, 0.6667, 0.1229], ["N", 0.3333, 1.0, 0.1229], ["N", 0.1667, 0.1667, 0.1229], ["N", 0.3333, 0.5, 0.1229], ["N", 0.5, 0.8333, 0.1229], ["N", 0.5, 0.3333, 0.1229], ["N", 0.6667, 0.6667, 0.1229], ["N", 0.8333, 1.0, 0.1229], ["N", 0.6667, 0.1667, 0.1229], ["N", 0.8333, 0.5, 0.1229], ["N", 0.0, 0.8333, 0.1229], ["N", 1.0, 0.3333, 0.1229], ["Ga", 0.1667, 0.6667, 0.1641], ["Ga", 0.3333, 1.0, 0.1641], ["Ga", 0.1667, 0.1667, 0.1641], ["Ga", 0.3333, 0.5, 0.1641], ["Ga", 0.5, 0.8333, 0.1641], ["Ga", 0.5, 0.3333, 0.1641], ["Ga", 0.6667, 0.6667, 0.1641], ["Ga", 0.8333, 1.0, 0.1641], ["Ga", 0.6667, 0.1667, 0.1641], ["Ga", 0.8333, 0.5, 0.1641], ["Ga", 0.0, 0.8333, 0.1641], ["Ga", 1.0, 0.3333, 0.1641], ["N", 0.0, 0.5, 0.1776], ["N", 0.1667, 0.8333, 0.1776], ["N", 0.0, 0.0, 0.1776], ["N", 0.1667, 0.3333, 0.1776], ["N", 0.3333, 0.6667, 0.1776], ["N", 0.3333, 0.1667, 0.1776], ["N", 0.5, 0.5, 0.1776], ["N", 0.6667, 0.8333, 0.1776], ["N", 0.5, 0.0, 0.1776], ["N", 0.6667, 0.3333, 0.1776], ["N", 0.8333, 0.6667, 0.1776], ["N", 0.8333, 0.1667, 0.1776], ["Ga", 0.0, 0.5, 0.2188], ["Ga", 0.1667, 0.8333, 0.2188], ["Ga", 0.0, 0.0, 0.2188], ["Ga", 0.1667, 0.3333, 0.2188], ["Ga", 0.3333, 0.6667, 0.2188], ["Ga", 0.3333, 0.1667, 0.2188], ["Ga", 0.5, 0.5, 0.2188], ["Ga", 0.6667, 0.8333, 0.2188], ["Ga", 0.5, 0.0, 0.2188], ["Ga", 0.6667, 0.3333, 0.2188], ["Ga", 0.8333, 0.6667, 0.2188], ["Ga", 0.8333, 0.1667, 0.2188], ["N", 0.1667, 0.6667, 0.2323], ["N", 0.3333, 1.0, 0.2323], ["N", 0.1667, 0.1667, 0.2323], ["N", 0.3333, 0.5, 0.2323], ["N", 0.5, 0.8333, 0.2323], ["N", 0.5, 0.3333, 0.2323], ["N", 0.6667, 0.6667, 0.2323], ["N", 0.8333, 1.0, 0.2323], ["N", 0.6667, 0.1667, 0.2323], ["N", 0.8333, 0.5, 0.2323], ["N", 0.0, 0.8333, 0.2323], ["N", 1.0, 0.3333, 0.2323], ["H", 0.3333, 1.0, 0.2537], ["H", 0.1667, 0.1667, 0.2537], ["H", 0.3333, 0.5, 0.2537], ["H", 0.5, 0.8333, 0.2537], ["H", 0.6667, 0.6667, 0.2537], ["H", 0.6667, 0.1667, 0.2537], ["H", 0.8333, 0.5, 0.2537], ["H", 0.0, 0.8333, 0.2537], ["H", 1.0, 0.3333, 0.2537], ["O", 0.4707, 0.8399, 0.9133], ["O", 0.6413, 0.0736, 0.8699], ["Al", 0.6015, 0.3293, 0.7038], ["Al", 0.5295, 0.6829, 0.6461], ["O", 0.1174, 0.8693, 0.8237], ["Al", 0.0223, 0.9796, 0.8405], ["Al", 0.0728, 0.7876, 0.7905], ["O", 0.4168, 0.6302, 0.6754], ["O", 0.4131, 0.3755, 0.8371], ["Al", 0.9745, 0.4369, 0.792], ["Al", 0.7248, 0.7863, 0.697], ["Al", 0.643, 0.3259, 0.795], ["O", 0.304, 0.8788, 0.8704], ["Al", 0.3507, 0.8526, 0.6457], ["O", 0.2127, 0.0743, 0.8622], ["Al", 0.5511, 0.72, 0.7542], ["Al", 0.4809, 0.4673, 0.8958], ["O", 0.5804, 0.7829, 0.717], ["O", 0.8578, 0.2042, 0.96], ["O", 0.7129, 0.2814, 0.7214], ["O", 0.1976, 0.7062, 0.9101], ["O", 0.8508, 0.6464, 0.6297], ["O", 0.9105, 0.9541, 0.8709], ["O", 0.1873, 0.3327, 0.6281], ["O", 0.3097, 0.7066, 0.7187], ["O", 0.7848, 0.6393, 0.9606], ["Al", 0.4938, 0.1923, 0.9392], ["Si", 0.0007, 0.6525, 0.6394], ["O", 0.1041, 0.1804, 0.8349], ["O", 0.9021, 0.9371, 0.8108], ["Al", 0.6184, 0.4838, 0.9491], ["Al", 0.3552, 0.524, 0.9467], ["O", 0.0053, 0.27, 0.7869], ["O", 0.6489, 0.8243, 0.8738], ["O", 0.4725, 0.334, 0.7237], ["O", 0.5353, 0.5408, 0.6285], ["O", 0.3707, 0.6897, 0.8674], ["Al", 0.0363, 0.3369, 0.9464], ["Al", 0.8797, 0.6009, 0.8314], ["O", 0.7033, 0.8421, 0.9597], ["O", 0.2188, 0.4893, 0.9219], ["O", 0.9961, 0.5147, 0.6284], ["O", 0.2723, 0.9087, 0.6747], ["O", 0.4579, 0.0207, 0.6294], ["O", 0.9756, 0.0432, 0.73], ["O", 0.6152, 0.5658, 0.8718], ["Al", 0.1236, 0.3596, 0.7594], ["O", 0.7061, 0.4731, 0.821], ["O", 0.4997, 0.1988, 0.8742], ["O", 0.0157, 0.6842, 0.6727], ["O", 0.0193, 0.9428, 0.9571], ["O", 0.1034, 0.1802, 0.6794], ["Al", 0.5194, 0.757, 0.846], ["O", 0.4023, 0.9879, 0.7293], ["O", 0.5498, 0.0539, 0.9604], ["O", 0.275, 0.7267, 0.8194], ["O", 0.4825, 0.4984, 0.9665], ["Al", 0.9347, 0.7061, 0.7342], ["Al", 0.7765, 0.7594, 0.875], ["O", 0.1884, 0.3562, 0.9645], ["O", 0.9536, 0.3774, 0.8267], ["O", 0.3113, 0.1654, 0.6321], ["O", 0.2753, 0.3495, 0.7558], ["O", 0.5089, 0.336, 0.778], ["O", 0.9779, 0.8176, 0.7649], ["O", 0.3237, 0.0464, 0.9176], ["Al", 0.1875, 0.6637, 0.9453], ["O", 0.858, 0.7267, 0.8475], ["O", 0.7707, 0.7658, 0.9125], ["O", 0.5323, 0.5595, 0.7539], ["O", 0.1531, 0.7908, 0.6279], ["Si", 0.1139, 0.8351, 0.6868], ["Al", 0.8265, 0.9962, 0.6433], ["Al", 0.3353, 0.0511, 0.8803], ["Si", 0.9984, 0.0435, 0.6963], ["O", 0.4772, 0.8871, 0.6786], ["O", 0.8927, 0.5403, 0.7348], ["Al", 0.6661, 0.0819, 0.832], ["Si", 0.2767, 0.6887, 0.787], ["Si", 0.341, 0.7745, 0.892], ["O", 0.6873, 0.4611, 0.6802], ["O", 0.6172, 0.3414, 0.6288], ["O", 0.3349, 0.1347, 0.9637], ["O", 0.6247, 0.3378, 0.9636], ["Al", 0.9861, 0.2293, 0.8225], ["O", 0.8377, 0.1176, 0.8424], ["O", 0.0253, 0.2498, 0.9144], ["O", 0.8236, 0.7696, 0.7237], ["O", 0.7431, 0.002, 0.9141], ["O", 0.1831, 0.8177, 0.9611], ["O", 0.6392, 0.1946, 0.9177], ["O", 0.1002, 0.412, 0.8707], ["Al", 0.2728, 0.8233, 0.7361], ["O", 0.5229, 0.372, 0.9206], ["O", 0.2897, 0.348, 0.887], ["Al", 0.8836, 0.9012, 0.7533], ["Si", 0.4423, 0.389, 0.753], ["O", 0.1596, 0.5268, 0.7795], ["Al", 0.5791, 0.5131, 0.8353], ["O", 0.0204, 0.6154, 0.8548], ["Al", 0.6124, 0.8027, 0.9142], ["O", 0.6737, 0.6865, 0.6676], ["O", 0.997, 0.0278, 0.6299], ["Al", 0.9646, 0.4368, 0.8611], ["O", 0.6198, 0.1816, 0.8136], ["Al", 0.6998, 0.0965, 0.9381], ["Al", 0.7887, 0.0177, 0.8762], ["O", 0.6068, 0.905, 0.8226], ["Al", 0.674, 0.5355, 0.6503], ["O", 0.3827, 0.7267, 0.6288], ["Al", 0.1796, 0.7693, 0.8431], ["O", 0.0472, 0.9321, 0.6858], ["O", 0.3296, 0.6576, 0.9632], ["O", 0.796, 0.3525, 0.8758], ["O", 0.4245, 0.736, 0.7731], ["O", 0.4921, 0.6029, 0.919], ["Al", 0.4788, 0.1864, 0.6434], ["O", 0.8354, 0.9642, 0.6814], ["O", 0.7173, 0.8437, 0.7694], ["Si", 0.8486, 0.3787, 0.7397], ["O", 0.1124, 0.7971, 0.7201], ["Si", 0.1576, 0.3712, 0.8972], ["Si", 0.4365, 0.743, 0.6978], ["Al", 0.4397, 0.0139, 0.6949], ["Al", 0.2651, 0.2493, 0.8521], ["Al", 0.1576, 0.1834, 0.6445], ["O", 0.805, 0.3623, 0.7746], ["O", 0.9746, 0.6091, 0.8], ["O", 0.6734, 0.8441, 0.629], ["Al", 0.7217, 0.846, 0.8073], ["O", 0.9884, 0.3648, 0.7387], ["O", 0.0391, 0.5012, 0.9593], ["O", 0.5031, 0.1761, 0.6797], ["O", 0.5922, 0.6759, 0.8231], ["Si", 0.6479, 0.215, 0.883], ["Al", 0.2037, 0.9795, 0.9463], ["O", 0.8129, 0.1341, 0.6305], ["O", 0.213, 0.7834, 0.7712], ["Al", 0.8372, 0.8127, 0.9459]]}, "definitions": "The barrier for holes is the channel's valence edge less the insulator's, and that for electrons is the insulator's conduction edge less the channel's. By our own rule, the glass's valence edge passes over one filled level for every 20 anions, which in oxides usually puts it 0.2 to 0.7 eV under the highest, and with nitrogen can put it further. Its conduction edge passes over up to as many empty levels that are spread over fewer than ten atoms.", "notes_on_the_results": {"known_limit": "Against 12 measured cases on GaN and SiC, ten of this method's conduction edges were within about 0.8 eV, as often high as low. MgO's was about 3 eV too low, and that of an oxide of Al and Ti 1.5 eV too high. So a change in the barrier for electrons between insulators was no better than predicting none. "}, "run_times": ["r²SCAN and HSE06 on the channel's crystal (4 atoms): 11 s on 16 vCPUs (Intel Xeon).", "melt, quench and vibrations of the glass with PET-MAD, 6 runs (117 atoms): 1,820 to 1,961 s each on 4 vCPUs (AMD EPYC).", "r²SCAN relaxation of the glass in the DFT code, 6 runs (117 atoms): 81 to 266 s each on 16 vCPUs (AMD EPYC).", "levels of the glass in the DFT code, once with HSE06 and twice with dielectric-dependent PBE0, 6 runs (117 atoms): 115 to 319 s each on 16 vCPUs (AMD EPYC).", "melt and quench of the insulator on the channel with PET-MAD, 10 runs (307 atoms): 1,272 to 2,550 s each on 16 vCPUs (AMD EPYC).", "r²SCAN relaxation of the stack in the DFT code, 10 runs (397 atoms): 247 to 591 s each on 16 vCPUs (AMD EPYC, Intel Xeon)."]}